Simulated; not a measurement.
{"property": "energy of a planar fault", "host": "Re", "host_structure": "hcp", "fault": "I2 stacking fault on (0 0 0 1)", "condition": "+3% of normal strain", "series": ["The I2 stacking fault on (0 0 0 1) in hcp Re, by normal strain"], "definition": "The energy is the excess over the perfect crystal, for each unit of the fault's area. The strain lies along the normal, with the plane's lattice held. Every functional's energy is at r²SCAN's constant normal stress, and counts the work done against that, which is most of the strain's effect, so their agreement on it says little.", "method": "r²SCAN, with plane waves and PAW, in a periodic cell of 10 atoms with no vacuum, and one fault in its 23 Å. The stacking defines the structure, so none was searched for. The atoms and the cell relaxed along the normal, keeping the threefold symmetry. The plane waves faded out smoothly about a cutoff of 420 eV, with Gaussian smearing of 0.2 eV, and energies are taken to zero width. It was relaxed on 22×22×3 (generalised) k-points, and its energy is on 40×40×5 (generalised). The DFT code's search for lower electronic states ran on each final structure, and included magnetic ones. PBEsol, RPBE and LDA repeated it as single points on r²SCAN's structures, at 330, 330 and 330 eV. The structures were scaled by 0.997 for PBEsol, 1.009 for RPBE and 0.992 for LDA, which brings the pure host to that functional's own volume. There is no spin–orbit coupling, and no vibration or temperature. Neighbours are listed out to 3.34 Å, or to 1.22 times the nearest one's distance if that is more.", "known_errors": "Against measured intrinsic faults in eight fcc metals, three of them from compilations, the median error was 7% (11 mJ/m²) in r²SCAN, 9% in PBEsol and 21% in RPBE. Other stackings weren't checked, nor any hcp metal but Co. Cells half as long again moved 14 faults' energies by 1.2 mJ/m² (0.5%) on average, and at most by 9 (2.5%). A metal's expansion is an estimate, corrected by the finer mesh's stress and a guessed stiffness, and can differ by 0.05 Å from its relaxed structure's. The effect of strain or of carriers hasn't been checked against measurements.", "fault_energy_mJ_per_m2": {"r2SCAN": 171, "PBEsol": 196, "RPBE": 170, "LDA": 203}, "agreement": "The methods agree on the sign. They span 33, or 18% of their mean size.", "at_the_fault_r2SCAN": {"energy_for_each_cell_of_the_plane_meV": 70.4, "area_of_that_cell_ang2": 6.59, "on_the_coarser_mesh_mJ_per_m2": 176, "expansion_along_the_normal_ang": 0.02, "layers_by_cubic_or_hexagonal_stacking": "hhhhcchhhh", "nearest_inequivalent_atoms": [{"element": "Re", "height_ang": -3.48, "stacking": "hexagonal", "neighbours_ang": "9 Re at 2.759, 3 Re at 2.836", "bader_charge_e": 0.02}, {"element": "Re", "height_ang": -1.13, "stacking": "cubic", "neighbours_ang": "6 Re at 2.759, 3 Re at 2.769, 3 Re at 2.836", "bader_charge_e": -0.02}]}, "perfect_crystal_r2SCAN": {"space_group": "P6_3/mmc (194)", "unstrained_cell_to_which_the_indices_refer": {"a_ang": 2.759, "b_ang": 2.759, "c_ang": 4.461, "alpha": 90.0, "beta": 90.0, "gamma": 120.0}, "bulk_modulus_at_fixed_shape_and_sites_GPa": 387, "stress_xx_yy_zz_GPa_tension_positive": [6.1, 6.1, 19.0], "atoms": [{"element": "Re", "neighbours_ang": "6 Re at 2.759, 6 Re at 2.796", "bader_charge_e": 0.0}]}, "structure_r2SCAN": {"space_group": "R-3m (166)", "cell_ang": [[2.759, 0.0, 0.0], [1.379, 2.389, 0.0], [-1.379, -0.796, 22.995]], "atoms_ang": ["Re 0.000 0.000 0.008", "Re 2.759 1.593 2.270", "Re 0.000 0.000 4.606", "Re 2.759 1.593 6.860", "Re 0.000 0.000 9.206", "Re 1.379 0.796 11.470", "Re 2.759 1.593 13.817", "Re 1.379 0.796 16.070", "Re 2.759 1.593 18.407", "Re 1.379 0.796 20.668"]}, "run_times": ["r²SCAN relaxation of the perfect crystal, in the DFT code (2 atoms): 23 s on 8 vCPUs (AMD EPYC).", "r²SCAN relaxation of a fault, with single points of it and of the perfect crystal, in the DFT code (10 atoms): 489 s on 16 vCPUs (AMD EPYC 9755).", "PBEsol search for the perfect crystal's volume, in the DFT code (2 atoms): 11 s on 8 vCPUs (AMD EPYC).", "PBEsol single points on r²SCAN's structures, in the DFT code (10 atoms): 117 s on 16 vCPUs (Intel Xeon 6975P-C).", "RPBE search for the perfect crystal's volume, in the DFT code (2 atoms): 14 s on 8 vCPUs (AMD EPYC).", "RPBE single points on r²SCAN's structures, in the DFT code (10 atoms): 109 s on 16 vCPUs (AMD EPYC 9755).", "LDA search for the perfect crystal's volume, in the DFT code (2 atoms): 24 s on 8 vCPUs (Intel Xeon).", "LDA single points on r²SCAN's structures, in the DFT code (10 atoms): 99 s on 16 vCPUs (Intel Xeon 6975P-C)."]}